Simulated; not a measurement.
{"formula": "LaMgZn", "space_group": "P-62m", "property": "surface energy and work function", "of": {"face": "(0 0 0 1)", "terminations": ["Mg3Zn2, with La3Zn at 2.36 Å beneath it as cut", "La3Zn, with Mg3Zn2 at 2.36 Å beneath it as cut"]}, "method": {"name": "r²SCAN on a slab", "program": "dft", "known_error": "In our r²SCAN tests, work functions were 0.2 eV too low on average and up to 0.7 (37 faces of 16 crystals), and five elements' mean surface energies within 21% of measurement; compounds' are untested."}, "notes": ["The surface stress is rough: in our test on one face of a metal, it went from 0.8 to 1.9 N/m with the mesh and the thickness.", "The cut breaks 18.7 La–Mg (3.48 to 3.60 Å), 12.4 La–Zn (3.25 Å) and 6.2 Mg–Zn (2.95 Å) bonds per nm², for the two new faces together.", "The slab's two sides differ, so its energy and stress are their means, and any pair of numbers is in the order of the terminations.", "The slab is bare and stoichiometric. A learned potential (PET-OMat) chose its cut and starting positions, from which r²SCAN relaxed it, with its middle held. A reconstruction may have been missed, and no other thickness was tried."], "values": {"mean_surface_energy_J_per_m2": 0.98, "work_function_eV": [3.61, 2.96], "mean_tensile_surface_stress_averaged_over_directions_N_per_m": 0.5, "outer_atoms_move_out_from_slab_middle_A": [{"Mg": -0.06, "Zn": -0.17}, {"La": -0.1, "Zn": -0.12}]}, "structure": {"cell": {"a": 7.46, "c": 4.713}, "sites": [["La", "3f", 0.4207, 0, 0], ["Mg", "3g", 0.7631, 0, 0.5], ["Zn", "1a", 0, 0, 0], ["Zn", "2d", "1/3", "2/3", 0.5]], "relaxed_in": "r²SCAN", "starting_structure": "a calculated one from the Open Quantum Materials Database", "slab": {"atoms": 27, "thickness_A": 14.1, "surface_cell": {"a": 7.46, "b": 7.46, "gamma": 120.0}}}, "ground_state": {"method": "r²SCAN", "program": "dft", "energy_above_hull_meV_per_atom": 0, "magnetic_order": "none"}, "run_times": {"this_property": ["The learned potential PET-OMat, first guess at the structure, which DFT may not use (9 atoms): 8 s on 4 vCPUs (AMD EPYC).", "The learned potential PET-OMat, screening and relaxations of candidate slabs, 3 runs (at most 112 atoms): from 35 s (1 face) to 2.7 min (11 faces) on 16 vCPUs, summing to 4.0 min.", "r²SCAN relaxation in a fixed cell, 4 runs (cell with vacuum): from 25 s (18 atoms, 40 k-points, 5 steps) to 9.0 min (72 atoms, 15 k-points, 8 steps) on 16 vCPUs, summing to 11 min.", "r²SCAN single point, 5 runs: from 21 s (27 atoms, 64 k-points, cell with vacuum) to 5.3 min (72 atoms, 28 k-points, cell with vacuum) on 16 vCPUs, summing to 9.2 min.", "r²SCAN single point, 3 runs (9 atoms): from 28 s (896 k-points) to 3.5 min (1,127 k-points) on 4 vCPUs, summing to 5.7 min.", "Together these used 6.8 vCPU-hours.", "These runs were for 4 cuts of its faces together."]}}